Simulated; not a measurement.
{"formula": "AsP3", "space_group": "Cm", "property": "refractive index and optical absorption", "method": {"name": "r²SCAN+rVV10 by independent particles, moved to HSE06's gap, without excitons, local fields, phonons or spin–orbit coupling", "program": "dft", "known_error": "In our tests on 54 crystals with direct gaps over 1.2 eV, it missed the refractive index measured below the gap by 3% on average, while Abbe numbers were about a quarter too high, and absorption near the edge was often only half the measured."}, "notes": ["Coordinates of k are in the reciprocal axes of the conventional cell."], "caution": "Some of these results are doubtful; see the notes after them.", "structure": {"cell": {"a": 10.968, "b": 3.35, "c": 5.803, "beta": 121.93}, "sites": [["As", "2a", 0, 0, 0], ["P", "2a", 0.1423, 0, 0.8021], ["P", "2a", 0.5143, 0, 0.5098], ["P", "2a", 0.6437, 0, 0.3128]], "relaxed_in": "r²SCAN+rVV10", "starting_structure": "a calculated one from the Alexandria database"}, "values": {"refractive_index_at_long_wavelengths": 3.08, "electronic_permittivity": 9.47, "refractive_index_at_589_nm": 3.49, "refractive_index_at_589_nm_by_polarisation": {"perpendicular to the bc plane": 2.99, "along c": 3.71, "along b": 3.72}, "birefringence_at_long_wavelengths": 0.623, "birefringence_at_589_nm": 0.731, "abbe_number": null, "onset_of_direct_absorption_at_1_per_μm_eV": 2.27, "onset_above_band_gap_eV": 1.71, "onset_of_direct_absorption_at_10_per_μm_eV": 2.55, "direct_absorption_at_589_nm_per_μm": 0.37, "efficiency_of_an_ideal_solar_cell_0.5_μm_thick_by_direct_absorption_percent": 4.2}, "ground_state": {"method": "r²SCAN+rVV10", "program": "dft", "energy_above_hull_meV_per_atom": 61, "magnetic_order": "none"}, "notes_on_the_results": {"notes": ["Every transition is moved up by 0.43 eV, which makes the least direct gap 0.76 eV, as in HSE06. The band gap in HSE06 is 0.56 eV, and without phonons nothing is absorbed between the two.", "The transition across r²SCAN+rVV10's least direct gap, at a point near k = (0.71, 0, 0.22), is forbidden or nearly so: its Kane energy 2|p|²/m is under 0.01 eV. The first transition at that point whose mean Kane energy is 1 eV or more lies 2.12 eV higher.", "Direct absorption that is under 1 per μm, but can still matter in a thick piece, begins at the least direct gap of 0.76 eV.", "Some polarisation reaches 1 per μm at 2.15 eV, and at 2.28 eV all of them do, a spread of 0.12 eV.", "Up to 8 eV, the mean ε₂, smoothed, has peaks of 27 at 4.6 eV and 9.4 at 7.4 eV.", "Light of 589 nm lies above the direct gap, so the index there is the real part of a complex one, which we haven't tested and which can change fast with the wavelength. The mean index rises by 0.3309 from 656 to 486 nm, for an Abbe number of 7.5, which doesn't count, since the crystal absorbs at or near those wavelengths.", "Sunlight (AM1.5G) offers 64.2 mA/cm² above the band gap of 0.56 eV, of which a film 500 nm thick on a mirror, with no reflection at its front, absorbs 17.5. With only the radiative loss of a perfect absorber with that gap, a film's efficiency would be 4.2%. That is as uncertain as the absorption near the edge.", "The shift exceeds the gap that it corrects, so the strength of the absorption near the edge is uncertain. Local fields would lower the index and the absorption most for light polarised perpendicular to its layers. In our tests on four layered semiconductors, that index less the one within the layers was 0.2 to 0.6 too high, so a large birefringence may be half the real one, and a small one many times too small or of the wrong sign.", "The onsets share the error of HSE06's gap. In our tests on 27 semiconductors to which it gave under 1 eV, HSE06 missed the measured gap by 0.2 eV on average.", "The remaining notes are on the crystal's structure and ground state.", "In r²SCAN+rVV10, a gap as narrow as this crystal's is often half the real one, or less."]}, "run_times": {"this_property": ["HSE06 single point with band energies, 3 runs (4 atoms, 189 k-points): from 59 s (bands at 5 k-points) to 2.8 min (bands at 10 k-points) on 16 vCPUs, summing to 5.8 min.", "r²SCAN+rVV10 single point with independent-particle optics, 2 runs (4 atoms, 384 k-points): 22 s (1 k-point for the optics, 6 empty bands) and 4.2 min (18 empty bands) on 4 vCPUs (Intel Xeon).", "Together these used 1.8 vCPU-hours."]}}